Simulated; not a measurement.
{"formula": "PaCo6Si4", "space_group": "P-6m2", "property": "electric field gradients and quadrupole couplings", "method": {"name": "r²SCAN", "program": "dft", "known_error": "In our tests on 74 crystals, none a known magnet or with a U, 83 quadrupole couplings lay typically 10% from the measured ones, but small ones can be far off, and in four salts with nearly degenerate d orbitals Fe's Mössbauer splittings were mostly 1.6 to 3 times too large."}, "notes": ["The gradients are for atoms at rest. Vzz is the tensor's principal value of largest size. A coupling is the size of eQVzz/h, for the isotope's tabulated quadrupole moment Q (Stone, IAEA, INDC(NDS)-0833, 2021). A site's number counts its element's sites in the structure's order.", "Spin–orbit coupling is left out, which can move the gradients at and beside Pa. In our tests it moved some heavy elements' by next to nothing, and Bi's in Bi₂Se₃ by over half.", "The remaining notes are on the crystal's structure and ground state.", "Few compounds of Pa have been made, so a missing competing phase is likelier than usual.", "DFT can miss strong correlation in the 5f bands of protactinium, so the real states at the Fermi level may be quite different.", "r²SCAN can give a metal moments that are too large, or that the real one lacks, and can choose the wrong order."], "caution": "Some of these results are doubtful; see the notes after them.", "structure": {"cell": {"a": 6.52, "c": 3.633}, "sites": [["Pa", "1a", 0, 0, 0], ["Co", "3j", 0.5335, 0.4665, 0], ["Co", "3k", 0.2021, 0.7979, 0.5], ["Si", "1c", "1/3", "2/3", 0], ["Si", "3k", 0.7981, 0.2019, 0.5]], "relaxed_in": "r²SCAN", "starting_structure": "a calculated one from the Alexandria database"}, "values": {"sites": {"Pa": {"Vzz_1e21_V_per_m2": null}, "Co1": {"Vzz_1e21_V_per_m2": -2.16, "asymmetry": 0.48, "isotope": "59Co", "quadrupole_coupling_size_MHz": 21.9, "highest_NQR_line_MHz": 4.58}, "Co2": {"Vzz_1e21_V_per_m2": 2.22, "asymmetry": 0.84, "isotope": "59Co", "quadrupole_coupling_size_MHz": 22.6, "highest_NQR_line_MHz": 4.47}, "Si1": {"Vzz_1e21_V_per_m2": -0.56, "asymmetry": 0.29}, "Si2": {"Vzz_1e21_V_per_m2": 2.63, "asymmetry": 0.1}}}, "ground_state": {"method": "r²SCAN", "program": "dft", "energy_above_hull_meV_per_atom": 0, "magnetic_order": "antiferromagnetic", "kind_of_order_is_decided_in_this_method": false}, "notes_on_the_results": {"notes": ["In 10²¹ V/m², Vzz comes out as −19.7 (asymmetry 0.07) at Pa. That isn't given as a value, since the f shell may be partly filled, and this calculation can't be relied on for which of its orbitals are filled.", "By Löwdin's projections, Co1's d orbitals hold 8.01 electrons, and dxy + dx²−y² − (dxz + dyz)/2 − dz² is −0.09, with z along the axis of Vzz; Co2's d orbitals hold 7.95 electrons, and dxy + dx²−y² − (dxz + dyz)/2 − dz² is −0.03, with z along the axis of Vzz. These counts move charge from anions to cations, so they compare only between sites with like neighbours, and to about 0.03 electron. A positive imbalance makes Vzz more positive, but uneven p orbitals, which aren't counted, often outweigh it.", "At Si1 and Si2, a coarser mesh of k-points may change the gradient by up to a quarter, or by 0.04 × 10²¹ V/m² where it is small.", "The gradients are those of the magnetic state, whose order, uneven filling of the orbitals or slight distortion can give a site a gradient or an asymmetry that the structure's symmetry forbids. Where it makes a site's atoms differ, the largest is given. Vzz runs from −2.16 to +1.93 at Co1. An NQR line leaves out the hyperfine field of that order, which would split it.", "Where the asymmetry is near 1, Vzz's sign and axis say little.", "The remaining notes are on the crystal's structure and ground state.", "The magnetic order is undecided, since the lowest states are too close to rank with confidence."]}, "run_times": {"this_property": ["r²SCAN single point with electric field gradients, 2 runs (22 atoms, spin-polarised): 3.2 min (360 k-points) and 4.4 min (672 k-points) on 16 vCPUs (Intel Xeon).", "r²SCAN single point (22 atoms, 448 k-points, spin-polarised): 3.9 min on 16 vCPUs (Intel Xeon).", "Together these used 3.1 vCPU-hours."]}}